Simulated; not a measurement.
{"formula": "Zn2ScSbO6", "space_group": "R3", "property": "electronic permittivity and Born charges", "method": {"name": "HSE06 perturbation theory, with the ions held, on the structure from r²SCAN", "program": "dft", "known_error": "In our tests of HSE06 on 19 crystals without moments, the electronic permittivity was typically 2% from the measured one, and at worst 35% too low."}, "notes": ["The indices and the reflectance, at normal incidence, hold well below the gap and above the vibrations, and the polarisability is by Clausius and Mossotti's relation. A single permittivity is a mean over directions, and the single index and the reflectance follow from the mean electronic permittivity. The principal indices are listed lowest first, and the birefringence is their spread.", "Tensors have x along a and y in the plane of a and b, and a Born tensor is that of the atom at its site's listed position, with a row for each direction of the field. An element's sites are numbered in the structure's order.", "The structure's stability wasn't tested in HSE06.", "The values leave out spin–orbit coupling.", "The remaining notes are on the crystal's structure and ground state.", "The gap in r²SCAN is typically 20 to 30% too narrow, by our tests."], "caution": "Some of these results are doubtful; see the notes after them.", "values": {"electronic_permittivity": 3.96, "refractive_index": 1.99, "principal_refractive_indices": [1.969, 1.999, 1.999], "birefringence": 0.03, "reflectance_below_the_gap": 0.109, "electronic_polarisability_Å3_per_formula_unit": 13.1, "electronic_permittivity_tensor": [[4.0, 0, 0], [0, 4.0, 0], [0, 0, 3.88]], "born_charges_e": [{"site": "Zn1", "mean": 2.28, "tensor": [[2.41, 0.02, 0], [-0.02, 2.41, 0], [0, 0, 2.02]]}, {"site": "Zn2", "mean": 2.35, "tensor": [[2.35, 0.07, 0], [-0.07, 2.35, 0], [0, 0, 2.33]]}, {"site": "Sc", "mean": 4.06, "tensor": [[4.05, -0.34, 0], [0.34, 4.05, 0], [0, 0, 4.08]]}, {"site": "Sb", "mean": 4.91, "tensor": [[4.91, 0.17, 0], [-0.17, 4.91, 0], [0, 0, 4.9]]}, {"site": "O1", "mean": -2.26, "tensor": [[-2.06, 0.03, 0.23], [-0.02, -2.5, -0.6], [0.29, -0.61, -2.22]]}, {"site": "O2", "mean": -2.27, "tensor": [[-2.45, 0.23, -0.43], [0.23, -2.15, 0.48], [-0.4, 0.6, -2.23]]}]}, "structure": {"cell": {"a": 5.23, "c": 14.038}, "sites": [["Zn", "3a", 0, 0, 0], ["Zn", "3a", 0, 0, 0.4947], ["Sc", "3a", 0, 0, 0.2173], ["Sb", "3a", 0, 0, 0.7124], ["O", "9b", 0.0327, 0.3396, 0.7845], ["O", "9b", 0.0414, 0.6777, 0.2891]], "relaxed_in": "r²SCAN", "starting_structure": "a calculated one, made by putting other elements into a structure from the Materials Project or the Crystallography Open Database and relaxing it with the learned potential PET-OMat"}, "ground_state": {"method": "r²SCAN", "program": "dft", "energy_above_hull_meV_per_atom": 8, "magnetic_order": "none"}, "notes_on_the_results": {"notes": ["Those differ slightly, which adds to the error of any difference between the runs, and can by itself fail a check.", "The field's first k-mesh was too coarse, so HSE06's response is from a finer one."]}, "run_times": {"this_property": ["HSE06 single point (10 atoms, 25 k-points): 11 s on 16 vCPUs (Intel Xeon).", "HSE06 DFPT permittivity and Born charges with their ground state (10 atoms, 25 k-points): 2.2 min on 16 vCPUs (Intel Xeon).", "HSE06 DFPT permittivity and Born charges with their ground state (10 atoms, 98 k-points, further k-points of its own for the field's response): 66 s on 16 vCPUs (Intel Xeon).", "Together these used 56 vCPU-minutes."]}}